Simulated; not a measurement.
{"formula": "Dy2ZnS4", "space_group": "Pnma", "property": "band gap under pressure", "method": {"name": "r²SCAN, from cells of slightly less and more volume with the shape and atoms relaxed, at 0 K", "program": "our DFT code", "known_error": "In our tests of r²SCAN on nine mostly stiff crystals without moments, the gap's dE/d ln V was on average 1.0 eV from the measured one and its dE/dP 7 meV per GPa, though a soft crystal's error per GPa can be many times that; none of those tests used our PAW files with 4f in the core."}, "notes": ["With 4f held in the core, the band edges are those of the other electrons, and the real crystal may have a 4f level between them.", "The remaining notes are on the crystal's structure and ground state.", "Dy is calculated as trivalent, with its 4f electrons held in the core, so their moment and levels are left out. Its PAW file is pslibrary's, regenerated with an added f projector that was set by agreement with VASP.", "The gap in r²SCAN is usually too narrow, but the 4f levels that are left out, above all Pr's and Tb's, can really lie inside a wide gap, and make the real one narrower still."], "caution": "The crystal's structure or ground state is in some doubt; see the notes after the results.", "values": {"gap_slope_with_pressure_meV_per_GPa": -22.9, "gap_slope_with_log_volume_eV": 1.65, "least_direct_gap_slope_with_log_volume_eV": 1.65, "hydrostatic_bulk_modulus_GPa": 71.9}, "structure": {"cell": {"a": 13.49, "b": 7.879, "c": 6.301}, "sites": [["Dy", "4a", 0, 0, 0], ["Dy", "4c", 0.2336, 0.25, 0.4939], ["Zn", "4c", 0.4081, 0.25, 0.911], ["S", "4c", 0.069, 0.25, 0.7419], ["S", "4c", 0.4098, 0.25, 0.2731], ["S", "8d", 0.1681, 0.5154, 0.2454]], "relaxed_in": "r²SCAN", "starting_structure": "a calculated one from the Materials Project"}, "ground_state": {"method": "r²SCAN", "program": "our DFT code", "energy_above_hull_meV_per_atom": 19, "band_gap_eV": 2.72, "magnetic_order_without_4f_moments": "none"}, "notes_on_the_results": {"notes": ["With 2% less and more volume (steps of 0.02 in ln V), and the shape and atoms relaxed, the pressure changes by +1.50 and −1.38 GPa, which is a bulk modulus of 71.9 GPa. Each 1% of volume changes a by 0.39%, b by 0.33% and c by 0.27%.", "The r²SCAN gap changes by −34 meV when squeezed and by +32 meV when stretched, so dE/d ln V is 1.65 eV and dE/dP is −22.9 meV per GPa.", "The gap stays direct, so the least direct gap has nearly the same slope.", "The remaining notes are on the crystal's structure and ground state.", "Learned potentials relaxed some other structures of this formula and put them higher, and DFT didn't calculate them, so one may still be lower."]}, "run_times": {"this_property": ["Our DFT code, r²SCAN relaxation in a fixed cell, 6 runs (28 atoms, 72 k-points): from 20 s (1 step) to 48 s (4 steps) on 16 vCPUs, summing to 2.9 min.", "Our DFT code, r²SCAN single point with band energies, 3 runs (28 atoms, 18 k-points, bands at 33 k-points): 11 to 13 s each on 16 vCPUs (AMD EPYC), summing to 36 s.", "Together these used 56 vCPU-minutes."]}}